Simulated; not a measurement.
{"formula": "Ti2AuIn", "space_group": "P4/mmm", "property": "electric field gradients and quadrupole couplings", "method": {"name": "r²SCAN", "program": "dft", "known_error": "These runs use the DFT code's usual PAW data, as the ground state did."}, "notes": ["The gradients are for atoms at rest. Vzz is the tensor's principal value of largest size. A coupling is the size of eQVzz/h, for the isotope's tabulated quadrupole moment Q (Stone, IAEA, INDC(NDS)-0833, 2021).", "Spin–orbit coupling is left out, which can move the gradients at and beside Au and In. In our tests it moved some heavy elements' by next to nothing, and Bi's in Bi₂Se₃ by over half.", "The gradients are those of the magnetic state, whose order, uneven filling of the orbitals or slight distortion can give a site a gradient or an asymmetry that the structure's symmetry forbids. Where it makes a site's atoms differ, the largest is given. An NQR line leaves out the hyperfine field of that order, which would split it.", "The remaining notes are on the crystal's structure and ground state.", "r²SCAN can give a metal moments that are too large, or that the real one lacks, and can choose the wrong order."], "caution": "Some of these results are doubtful; see the notes after them.", "structure": {"cell": {"a": 4.09, "c": 4.278}, "sites": [["Ti", "2e", 0, 0.5, 0.5], ["Au", "1a", 0, 0, 0], ["In", "1c", 0.5, 0.5, 0]], "relaxed_in": "r²SCAN", "starting_structure": "a calculated one from the Alexandria database"}, "values": {"sites": {"Ti": {"Vzz_1e21_V_per_m2": -1.48, "asymmetry": 0.63, "isotope": "49Ti", "quadrupole_coupling_size_MHz": 8.82, "highest_NQR_line_MHz": 1.81}, "Au": {"Vzz_1e21_V_per_m2": -27.6, "asymmetry": 0.0, "Vzz_axis": "along c", "isotope": "197Au", "quadrupole_coupling_size_MHz": 364, "highest_NQR_line_MHz": 182}, "In": {"Vzz_1e21_V_per_m2": -13.9, "asymmetry": 0.0, "isotope": "115In", "quadrupole_coupling_size_MHz": 259, "highest_NQR_line_MHz": 43.2}}}, "ground_state": {"method": "r²SCAN", "program": "dft", "energy_above_hull_meV_per_atom": 0, "magnetic_order": "ferromagnetic", "kind_of_order_is_decided_in_this_method": false}, "notes_on_the_results": {"notes": ["By Löwdin's projections in the DFT code, Au's d orbitals hold 9.54 electrons, and dxy + dx²−y² − (dxz + dyz)/2 − dz² is +0.02, with z along the axis of Vzz. These counts move charge from anions to cations, so they compare only between sites with like neighbours, and to about 0.03 electron. A positive imbalance makes Vzz more positive, but uneven p orbitals, which aren't counted, often outweigh it.", "The gradient at Au is less sure than the known error says. Those of linear gold(I) were 11 to 38% too small, and those of square-planar gold(III) up to 1.9 mm/s off, most of all where the measured one is near zero.", "At Ti and In, a coarser mesh of k-points may change the gradient by up to a quarter, or by 0.04 × 10²¹ V/m² where it is small.", "The remaining notes are on the crystal's structure and ground state.", "The magnetic order is undecided, since the lowest states are too close to rank with confidence."]}, "run_times": {"this_property": ["r²SCAN single point with electric field gradients (4 atoms, 14,112 k-points, spin-polarised): 1.8 min on 16 vCPUs (Intel Xeon).", "r²SCAN single point with electric field gradients on a coarser k-mesh as a check (4 atoms, 5,200 k-points, spin-polarised): 2.4 min on 4 vCPUs (Intel Xeon).", "r²SCAN single point (4 atoms, 2,880 k-points, spin-polarised): 76 s on 4 vCPUs (AMD EPYC).", "Together these used 43 vCPU-minutes."]}}